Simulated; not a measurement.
{"formula": "FrKS", "space_group": "P4/nmm", "property": "spin–orbit splittings at the band edges", "method": {"name": "r²SCAN with spin–orbit coupling", "program": "dft", "known_error": "In our tests on 11 semiconductors with no atom heavier than tellurium, r²SCAN's split-off energies were typically 5% under the measured ones (in Carrier and Wei, arXiv:cond-mat/0403409), while its gaps are usually too narrow, and its spin splittings have had only one test against measurement (Sakano et al., arXiv:1205.3005)."}, "notes": ["The bands, and so the gap, were made self-consistent with spin–orbit coupling, with no atom moved.", "The crystal has an inversion, which with time reversal keeps every level twofold, so no band's spins are split.", "The remaining notes are on the crystal's structure and ground state.", "Nearly all the compounds of Fr from which the hull is built are copies of like elements' compounds, so a missing competing phase is likelier than usual.", "The gap in r²SCAN+rVV10 is typically 20 to 30% too narrow, by our tests."], "values": {"r²SCAN_gap_without_the_coupling_eV": 2.55, "r²SCAN_gap_with_the_coupling_eV": 2.49, "valence_top_at": "Γ", "conduction_bottom_at": "Γ", "valence_spin_splitting_meV": 0, "valence_spin_splitting_coefficient_α_eV_Å": 0, "conduction_spin_splitting_meV": 0, "conduction_spin_splitting_coefficient_α_eV_Å": 0}, "structure": {"origin_choice": 2, "cell": {"a": 5.11, "c": 8.271}, "sites": [["Fr", "2c", 0.25, 0.25, 0.3606], ["K", "2a", 0.75, 0.25, 0], ["S", "2c", 0.25, 0.25, 0.7806]], "relaxed_in": "r²SCAN+rVV10", "starting_structure": "a guess, made by putting other elements into another crystal's structure, with its cell estimated from like compounds, by learned potentials and a fit to DFT's volumes"}, "ground_state": {"method": "r²SCAN+rVV10", "program": "dft", "energy_above_hull_meV_per_atom": 13, "magnetic_order": "none"}, "notes_on_the_results": {"notes": ["Without the coupling, neither edge is a threefold level that lies clear of the other bands, so no split-off energy is given.", "The remaining notes are on the crystal's structure and ground state.", "The crystal lies 13 meV per atom above another structure of this formula, one built by analogy in space group Pnma."]}, "run_times": {"this_property": ["r²SCAN single point, 2 runs (6 atoms): 6 s (75 k-points) and 13 s (192 k-points) on 4 vCPUs (Intel Xeon).", "r²SCAN single point with band energies, 2 runs (6 atoms, 75 k-points): 8 s (bands at 6 k-points) and 13 s (bands at 39 k-points) on 4 vCPUs (Intel Xeon).", "r²SCAN+SOC single point with band energies (6 atoms, 75 k-points, with a search for the band edges over many further k-points): 24 s on 16 vCPUs (AMD EPYC).", "Together these used 9.1 vCPU-minutes."]}}